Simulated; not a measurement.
{"formula": "Ta5B6", "space_group": "Cmmm", "property": "vacancy", "of": {"defect": "B vacancy", "site": ["B", "4j", 0, 0.4604, 0.5], "charge": 0}, "method": {"name": "r²SCAN supercell, relaxed in a fixed cell", "program": "dft", "known_error": "In 25 pure metals the vacancy's energy was 0.3 eV from the measured one on average and up to 1.1 eV off; no alloy or metallic compound was checked, and of magnetic compounds only two oxides, whose O vacancies were 0.3 and 0.9 eV too high."}, "notes": ["It is in a supercell of 99 atoms that repeats every 9.4 Å.", "In the compound the chemical potential of B is at most its element's, and wherever it is lower, the vacancy costs less by as much.", "An element's sites are numbered in the order in which the structure lists them.", "The values leave out spin–orbit coupling."], "values": {"formation_energy_with_its_atom_put_in_its_element_eV": 0.95, "the_same_with_no_atom_moved_eV": 1.02, "element_as": "α-rhombohedral B (space group R-3m)", "change_of_net_moment_muB": 0.0}, "structure": {"cell": {"a": 3.144, "b": 22.656, "c": 3.286}, "sites": [["Ta", "2a", 0, 0, 0], ["Ta", "4i", 0, 0.3857, 0], ["Ta", "4j", 0, 0.1944, 0.5], ["B", "4i", 0, 0.2733, 0], ["B", "4j", 0, 0.0825, 0.5], ["B", "4j", 0, 0.4604, 0.5]], "relaxed_in": "r²SCAN", "starting_structure": "a measured one from the Crystallography Open Database"}, "ground_state": {"method": "r²SCAN", "program": "dft", "energy_above_hull_meV_per_atom": 0, "magnetic_order": "none"}, "notes_on_the_results": {"notes": ["Of the sites that DFT relaxed, the cheapest is B3.", "Relaxing moves the nearest atoms: 3 B by 0.01 Å outwards on average.", "A learned potential (PET-OMat) gave DFT its first guesses, and found no other low minimum by pushing the atoms around this vacancy. Also relaxed: B2, 0.73 eV higher (its largest move is Ta's 0.04 Å); B1, 1.35 eV higher (its largest move is Ta's 0.05 Å)."]}, "run_times": {"this_property": ["The learned potential PET-OMat, relaxations of a supercell with a vacancy (98 atoms, 3 defect positions): 61 s on 16 vCPUs (AMD EPYC).", "r²SCAN relaxation in a fixed cell, 4 runs (3×3×3 k-mesh): from 3.1 min (99 atoms, 4 steps) to 9.6 min (98 atoms, 5 steps) on 16 vCPUs, summing to 21 min.", "r²SCAN single point, 11 runs: from 18 s (11 atoms, 1,296 k-points) to 8.3 min (98 atoms, 3×3×3 k-mesh, spin-polarised) on 16 vCPUs, summing to 36 min.", "r²SCAN single point (11 atoms, 243 k-points): 4 s on 4 vCPUs (AMD EPYC).", "Together these used 15 vCPU-hours.", "Its runs, timed or not, include those on the perfect crystal, but not any shared ones behind its element's energy."]}}